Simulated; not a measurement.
{"formula": "Cs3Np2Cl9", "space_group": "R-3c", "property": "orbital make-up of the electronic states", "method": {"name": "r²SCAN+U (U = 1 eV on Np), with Löwdin's projections of the states", "program": "dft", "known_error": "We haven't tested it with a U on an f shell, and without a U another choice of orbitals often changes a share by 10 to 60% of itself, and typically moves a centre by 0.1 eV, or by 0.3 for an early metal's d and 0.7 for a metal's p."}, "notes": ["The DFT code projects the states on free atoms' orbitals, made orthogonal by Löwdin's method, and our own script averages over energy, so counts and shares are approximate.", "A shell's centre is the mean energy of the middle 80% of its filled states, over all its element's atoms, and its marks are the means around their 10% and 90% points. Its count includes its share of the bonds, so a formally empty shell has one too.", "Energies are from the valence-band top, and states are counted down to −12 eV, or −17 for Cs 5p, Np 6d and Cl 3p. A shell may have gaps between its marks, so its centre is a mean and needn't be a level. Weight in a distant band can pull a mark far out, and the centre too.", "The U lowers the filled states of the shell that it acts on and raises the empty ones, so these figures depend on its size.", "In reality the 5f states of Np are much changed by spin–orbit coupling and by correlation, which are left out, so their figures are only a rough guide.", "The shares of the highest filled and the lowest empty state are means over any states that are degenerate with them. Those within 0.3 eV can differ, since a flatter band nearby can outweigh that state.", "The rest of the states lies in shells that aren't named, such as most elements' outer s, or in no orbital, as between the atoms. Most metals' empty p shells aren't projected on, so their neighbours' counts and shares take in part of that weight.", "The empty d shell of Cs isn't projected on, so the other atoms' shares take in part of that weight.", "The d shell of Np is wide enough to take in part of the neighbours' states, so its weight in the filled states can be too high.", "These states are calculated without spin–orbit coupling, which would split Cs 5p.", "The remaining notes are on the crystal's structure and ground state.", "The ground state's moments on neptunium are the spins alone, without the orbital moments that spin–orbit coupling brings. The real moments on neptunium, and their order, may be quite different, or they may vanish.", "r²SCAN+U can choose the wrong magnetic order, or give one to a crystal that really has none."], "caution": "The crystal's structure or ground state is in some doubt; see the notes after the results.", "structure": {"cell": {"a": 13.403, "c": 18.524}, "sites": [["Cs", "18e", 0.3341, 0, 0.25], ["Np", "12c", 0, 0, 0.1435], ["Cl", "18e", 0.8466, 0, 0.25], ["Cl", "36f", 0.0105, 0.1851, 0.4177]], "relaxed_in": "r²SCAN+U (U = 1 eV on Np)", "starting_structure": "a calculated one from the Alexandria database"}, "values": {"filled_shells": {"Cs 5p": {"electrons_per_atom": 6.0, "centre_eV": -7.95, "lower_mark_eV": -8.0, "upper_mark_eV": -7.9}, "Np 6d": {"electrons_per_atom": 1.7, "centre_eV": null, "lower_mark_eV": null, "upper_mark_eV": -2.7}, "Np 5f": {"electrons_per_atom": 4.2, "centre_eV": -0.18, "lower_mark_eV": -1.9, "upper_mark_eV": 0.0}, "Cl 3p": {"electrons_per_atom": 5.5, "centre_eV": -2.99, "lower_mark_eV": -4.0, "upper_mark_eV": -2.3}}, "shares_within_0.3_eV_of_the_valence_band_top_percent": {"Np 5f": 91, "Cl 3p": 7, "Np 6d": 1, "the rest": 1}, "shares_within_0.3_eV_of_the_conduction_band_bottom_percent": {"Np 5f": 94, "Cl 3p": 2, "Np 6d": 1, "the rest": 2}, "shares_of_the_highest_filled_state_percent": {"Np 5f": 89, "Cl 3p": 8, "Np 6d": 1, "the rest": 2}, "shares_of_the_lowest_empty_state_percent": {"Np 5f": 92, "Np 6d": 4, "Cl 3p": 1, "the rest": 4}}, "ground_state": {"method": "r²SCAN+U", "program": "dft", "energy_above_hull_meV_per_atom": 29, "magnetic_order": "antiferromagnetic"}, "notes_on_the_results": {"notes": ["Part of Np 6d lies far down, among the s bands, which pull its lower mark down to −15.2 eV, and can pull its centre too, which comes out at −5.42 eV, so neither is given as a value.", "The highest energy at which Cs 5p holds most of the states is −7.88 eV, and the next band begins 3.35 eV above that.", "The remaining notes are on the crystal's structure and ground state.", "The electrons with a U may settle in several states, and this is the lowest that a search found in this cell."]}, "run_times": {"this_property": ["r²SCAN+U single point with density of states (28 atoms, 3×3×3 k-mesh, 6×6×6 k-mesh for the density of states, spin-polarised): 6.5 min on 16 vCPUs (Intel Xeon)."]}}